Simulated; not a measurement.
{"formula": "MgP2", "space_group": "Cmce", "property": "refractive index and optical absorption", "method": {"name": "r²SCAN by independent particles, moved to HSE06's gap, without excitons, local fields, phonons or spin–orbit coupling", "program": "dft", "known_error": "In our tests on 54 crystals with direct gaps over 1.2 eV, it missed the refractive index measured below the gap by 3% on average, while Abbe numbers were about a quarter too high, and absorption near the edge was often only half the measured."}, "notes": ["The onsets share the error of HSE06's gap. In our tests on 150 semiconductors to which it gave 1 to 4 eV, HSE06 missed the measured gap by 0.3 eV on average, and was up to about 1 eV too narrow in ionic ones.", "Coordinates of k are in the reciprocal axes of the conventional cell."], "caution": "Some of these results are doubtful; see the notes after them.", "values": {"refractive_index_at_long_wavelengths": 3.17, "electronic_permittivity": 10.1, "refractive_index_at_589_nm": 3.72, "refractive_index_at_589_nm_by_polarisation": {"along a": 3.8, "along b": 3.75, "along c": 3.6}, "birefringence_at_long_wavelengths": 0.16, "birefringence_at_589_nm": 0.199, "abbe_number": null, "onset_of_direct_absorption_at_1_per_μm_eV": 1.86, "onset_above_band_gap_eV": 0.56, "onset_of_direct_absorption_at_10_per_μm_eV": 2.55, "direct_absorption_at_589_nm_per_μm": 4.4, "efficiency_of_an_ideal_solar_cell_0.5_μm_thick_by_direct_absorption_percent": 20.6}, "structure": {"cell": {"a": 7.445, "b": 8.331, "c": 10.891}, "sites": [["Mg", "4a", 0, 0, 0], ["Mg", "8f", 0, 0.1859, 0.357], ["P", "8f", 0, 0.2212, 0.6141], ["P", "16g", 0.2303, 0.0632, 0.6501]], "relaxed_in": "r²SCAN", "starting_structure": "a guess, made by putting other elements into another crystal's structure, and relaxing or resizing it with learned potentials"}, "ground_state": {"method": "r²SCAN", "program": "dft", "energy_above_hull_meV_per_atom": 66, "magnetic_order": "none"}, "notes_on_the_results": {"notes": ["Every transition is moved up by 0.31 eV, which makes the least direct gap 1.30 eV, as in HSE06. That is also its band gap.", "The transition across r²SCAN's least direct gap, at the zone-boundary point k = (0, 1, 0), is forbidden or nearly so: its Kane energy 2|p|²/m is under 0.01 eV. The first transition at that point whose mean Kane energy is 1 eV or more lies 0.61 eV higher.", "Direct absorption that is under 1 per μm, but can still matter in a thick piece, begins at the least direct gap of 1.30 eV.", "Some polarisation reaches 1 per μm at 1.59 eV, and at 1.89 eV all of them do, a spread of 0.30 eV. By axis, it is first reached at 1.89 eV along a, 1.88 eV along b and 1.59 eV along c.", "Up to 8 eV, the mean ε₂, smoothed, has a peak of 17 at 5.2 eV.", "Light of 589 nm lies above the direct gap, so the index there is the real part of a complex one, which we haven't tested and which can change fast with the wavelength. The mean index rises by 0.3258 from 656 to 486 nm, for an Abbe number of 8.3, which doesn't count, since the crystal absorbs at or near those wavelengths.", "Sunlight (AM1.5G) offers 35.9 mA/cm² above the band gap of 1.30 eV, of which a film 500 nm thick on a mirror, with no reflection at its front, absorbs 22.6. With only the radiative loss of a perfect absorber with that gap, a film's efficiency would be 20.6%.", "The remaining notes are on the crystal's structure and ground state.", "Another structure of this formula, one built by analogy with a form of ZnP₂, in space group P4_32_12, lies 5 meV per atom below the crystal.", "At its size, the gap in r²SCAN is typically 20 to 40% too narrow, by our tests, and can be under half the real one."]}, "run_times": {"this_property": ["HSE06 single point with band energies (18 atoms, 75 k-points, bands at 2 k-points): 39 s on 16 vCPUs (AMD EPYC).", "r²SCAN single point with independent-particle optics, 2 runs (18 atoms, 100 k-points): 21 s (1 k-point for the optics, 25 empty bands) and 9.2 min (67 empty bands) on 4 vCPUs (AMD EPYC).", "Together these used 49 vCPU-minutes."]}}